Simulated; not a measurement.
{"formula": "MnSnWO6", "space_group": "P-31c", "property": "band gap", "method": {"name": "HSE06, without phonons or spin–orbit coupling, but for the values that name the coupling", "program": "dft", "known_error": "In our tests on 44 magnetic insulators of 3d metals, HSE06 missed the measured gap, mostly an edge of absorption, by 0.7 eV on average, and was usually too wide."}, "notes": ["Excitations within a partly filled d shell can absorb light far below this gap.", "That is with the moments along c, and is only an estimate, since a magnet's band edges may be other states in the two methods.", "The remaining notes are on the crystal's structure and ground state.", "r²SCAN+U can choose the wrong magnetic order, or give one to a crystal that really has none."], "values": {"band_gap_eV": 2.86, "gap_type": "indirect", "valence_top_at": "L", "conduction_bottom_at": "Γ", "least_direct_gap_eV": 3.0, "least_direct_gap_at": "L", "band_gap_with_spin_orbit_eV": 2.83, "sizes_of_the_largest_moments_within_atomic_spheres_μB": {"Mn": 4.35}}, "structure": {"cell": {"a": 5.237, "c": 9.179}, "sites": [["Mn", "2b", 0, 0, 0], ["Sn", "2c", "1/3", "2/3", 0.25], ["W", "2d", "2/3", "1/3", 0.25], ["O", "12i", 0.0192, 0.367, 0.6341]], "relaxed_in": "r²SCAN+U (U = 1.7 eV on Mn and 3 eV on W)", "starting_structure": "a calculated one from the Alexandria database"}, "ground_state": {"method": "r²SCAN+U", "program": "dft", "energy_above_hull_meV_per_atom": 155, "band_gap_eV": 2.07, "band_gap_with_spin_orbit_eV": 2.04, "magnetic_order": "antiferromagnetic"}, "notes_on_the_results": {"notes": ["The gap with spin–orbit coupling is HSE06's, less the 0.03 eV that the coupling takes from the gap in r²SCAN+U on this structure."]}, "run_times": {"this_property": ["HSE06 single point with band energies (18 atoms, 48 k-points, bands at 2 k-points, spin-polarised): 53 s on 16 vCPUs (AMD EPYC)."]}}